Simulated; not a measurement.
{"formula": "FeHfF6", "space_group": "Immm", "property": "quasiparticle band gap", "method": {"name": "G₀W₀ from r²SCAN, without phonons or spin–orbit coupling, but for the values that name the coupling", "program": "VASP 6.6.1", "known_error": "In our tests on 16 magnetic insulators of 3d metals, G₀W₀ from r²SCAN missed the measured gap, mostly an optical one, by 0.35 eV on average and by 1.1 at worst, and was usually too narrow."}, "notes": ["The d orbitals of Fe are filled as in the ground state, but neither r²SCAN nor G₀W₀ has a U.", "Whether the gap is direct is judged in the zone of the magnetic cell, which is twice as large as the crystal's primitive cell and folds its bands.", "Excitations within a partly filled d shell can absorb light far below this gap.", "VASP gives the quasiparticle levels, in the ground state's magnetic order, and our own scripts extrapolate them in k-points and basis and interpolate them between k-points.", "The remaining notes are on the crystal's structure and ground state.", "r²SCAN+U can choose the wrong magnetic order, or give one to a crystal that really has none.", "With a U, an order of the d orbitals can distort a crystal far more than it really does."], "structure": {"cell": {"a": 5.663, "b": 5.811, "c": 8.167}, "sites": [["Fe", "2a", 0, 0, 0], ["Hf", "2c", 0.5, 0.5, 0], ["F", "4i", 0, 0, 0.2558], ["F", "8n", 0.2501, 0.2562, 0]], "relaxed_in": "r²SCAN+U (U = 2.5 eV on Fe)", "starting_structure": "a calculated one from the Materials Cloud three-dimensional crystals database, as copied in the data set Massive Atomic Diversity"}, "values": {"band_gap_eV": 5.27, "gap_type": "indirect, but nearly direct", "least_direct_gap_eV": 5.35, "numerical_error_eV": 0.19, "band_gap_with_spin_orbit_eV": 5.23, "band_gap_in_r²SCAN_eV": 1.13, "quasiparticle_weight_at_valence_top": 0.73, "quasiparticle_weight_at_conduction_bottom": 0.88}, "ground_state": {"method": "r²SCAN+U", "program": "our DFT code", "energy_above_hull_meV_per_atom": 17, "band_gap_eV": 3.31, "band_gap_with_spin_orbit_eV": 3.3, "magnetic_order": "antiferromagnetic"}, "notes_on_the_results": {"notes": ["By their charge within the atoms' spheres, the states at the top are 87% Fe d, and those at the bottom 10% F s. At the bottom, most of the charge lies between the spheres. At the k-points that were calculated, the lowest empty level with 35% or more of its charge in d orbitals lies 0.26 eV above the bottom. It has 86% in them, with most on Fe. In r²SCAN a d level is the lowest. In these runs r²SCAN's own gap is 1.13 eV, and these two states lie 2.67 eV apart in it. The electrons' permittivity ε∞, in the RPA on r²SCAN's orbitals, is 2.0 on the finest mesh. The quasiparticles' weights Z are 0.73 at the top and 0.88 at the bottom.", "Convergence: meshes of 3 and 8 k-points, with the screening and the empty bands cut off at 100 eV, put the two edge states 4.77 eV apart. Extrapolating the mesh changes that by 0.00 eV, and extrapolating the basis by +0.50 eV. These steps are numerical, and only their sum is G₀W₀'s gap. The basis's effect was found on a coarse mesh, in the chemical cell with parallel spins, with cutoffs of up to 400 eV, and carried to these states by a fit on their orbitals. The gap's numerical error is about ±0.19 eV, mostly from the basis.", "With spin–orbit coupling and the spins along c, the gap is 5.23 eV and the lowest empty d level lies 0.27 eV above the bottom. The shifts are those of like states in self-consistent r²SCAN+U, at the edges' k-points and others near them in energy. That run has a U of 4 eV, starts from the collinear filling of the d orbitals, and tries no other.", "The remaining notes are on the crystal's structure and ground state.", "The crystal's relaxation began in space group Fm-3m with 8 atoms in the primitive cell, and didn't keep that symmetry."]}, "run_times": {"this_property": ["Our DFT code, r²SCAN+U single point with band energies (16 atoms, 192 k-points, bands at 1 k-point, spin-polarised): 21 s on 16 vCPUs (AMD EPYC)."]}}